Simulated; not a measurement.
{"formula": "LiSi2N3", "space_group": "Cmc2_1", "property": "point defect", "of": {"defect": "C on N's site", "site": ["N", "8b", 0.1981, 0.3606, 0.126]}, "method": {"name": "HSE06 supercell at one k-point, with the atoms held where r²SCAN left them after a search in PBEsol, and corrected for its size", "program": "VASP 6.6.1, with our DFT code for the band gap and the permittivities, and pydefect 0.10.1 for the correction"}, "notes": ["Only the nearest neighbours are listed, so longer bonds may be left out.", "The remaining notes are on the crystal's structure and ground state.", "The gap in r²SCAN is typically 20 to 30% too narrow, by our tests."], "caution": "Some of these results are doubtful; see the notes after them.", "structure": {"cell": {"a": 9.206, "b": 5.286, "c": 4.778}, "sites": [["Li", "4a", 0, 0.159, 0], ["Si", "8b", 0.1658, 0.3366, 0.4875], ["N", "4a", 0, 0.2255, 0.5666], ["N", "8b", 0.1981, 0.3606, 0.126]], "relaxed_in": "r²SCAN", "starting_structure": "a calculated one from the Materials Project"}, "values": {"host_band_gap_eV": 6.51, "stable_charges": [1, 0, -1], "transition_levels": [{"charges": "+1/0", "above_valence_band_eV": 0.15, "below_conduction_band_eV": 6.35}, {"charges": "0/-1", "above_valence_band_eV": 1.92, "below_conduction_band_eV": 4.58}]}, "ground_state": {"method": "r²SCAN", "program": "our DFT code", "energy_above_hull_meV_per_atom": 0, "magnetic_order": "none"}, "notes_on_the_results": {"notes": ["Charges from +1 to −1 were calculated, in a supercell of 96 atoms whose images lie 10.6 Å apart. There, at one mean-value k-point, away from Γ, VASP relaxed ten defect structures with PBEsol, and then, with r²SCAN, the best at each charge that the defect held. A relaxation stops, often at its first step in the second functional, once it is predicted to gain under 4 meV more in the first or 8 meV in the second, and that gain is counted. One that runs out of steps may have up to 50 meV left. The size correction (after Kumagai and Oba) uses a static permittivity of 7.7 to 9.5 by axis. Of two sites it is on the one that is lowest at a charge of −1, by 0.82 eV in PBEsol. Its other charges were started only there, and on another site its levels may differ.", "VASP then ran HSE06 on three of the defect's structures and on the perfect cell, with the atoms held. Those are the states that were stable in r²SCAN or might become so, and the hybrid hasn't tested any other charge. The valence-band top is the perfect cell's highest level, moved by r²SCAN's step from its k-point to the true top, and the gap of 6.5 eV is HSE06's by our DFT code.", "As the Fermi level rises through the gap, the defect's charge goes from +1 to 0, then −1. (+1/0) lies 0.15 eV above the valence-band top and 6.35 eV below the conduction-band bottom. (0/−1) lies 1.92 eV above the valence-band top and 4.58 eV below the conduction-band bottom.", "Counting from the valence-band top, the study from r²SCAN's energies, in the same gap, has (+1/0) at 0.44 eV; (0/−1) at 2.10 eV.", "At a charge of −1, it has 3 Si at 1.77 Å and 1 Li at 2.11 Å, where N had 3 Si at 1.76 Å and 1 Li at 2.20 Å. At a charge of 0, with one unpaired electron and 62% of the atoms' spin on one C, it has 3 Si at 1.81 Å and 1 Li at 2.32 Å, where N had 3 Si at 1.76 Å and 1 Li at 2.20 Å. At a charge of +1, it has 3 Si at 1.83 Å, where N had 3 Si at 1.76 Å and 1 Li at 2.20 Å (of which 1 Li is now 2.50 Å away).", "In the study in r²SCAN, the last hole at a charge of +1 is bound hardly more deeply, if at all, than one that traps itself in the perfect crystal, which gains 0.36 eV with its self-interaction avoided. So it may belong or pass to the host, and that charge may not be stable. HSE06 often makes so wide a gap too narrow, by a few tenths of an eV or, in the widest, by over 2 eV, so levels may lie further from one edge or both than is given, and one just inside the true gap may be missed."], "on_the_method": {"known_error": "Only two deep acceptors' levels were checked, which were 0.06 and 0.13 eV deeper than measured."}}, "run_times": {"this_property": ["Our DFT code, r²SCAN single point (12 atoms, 96 k-points): 4 s on 4 vCPUs (Intel Xeon 6975P-C).", "Our DFT code, HSE06 single point with band energies (12 atoms, 48 k-points, bands at 6 k-points): 32 s on 16 vCPUs (AMD EPYC).", "Our DFT code, r²SCAN single point with band energies (12 atoms, 216 k-points, bands at 4 k-points): 13 s on 4 vCPUs (Intel Xeon).", "Our DFT code, r²SCAN DFPT Γ-point phonons, permittivity and Born charges with their ground state (12 atoms, 96 k-points, further k-points of its own for the field's response): 46 s on 4 vCPUs (Intel Xeon 6975P-C).", "pydefect, finite-size charge corrections, 11 runs: 2 to 3 s each on 4 vCPUs, summing to 25 s.", "Its runs, timed or not, include those on the perfect crystal, and the semilocal search for the defect's structures."]}}